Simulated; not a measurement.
{"material": "amorphous In₆₂Zn₂₄Al₉Ga₅ oxide", "family": "amorphous oxide semiconductors", "design": {"base": "In", "second": "Ga", "second_percent": 5, "third": "Zn", "third_percent": 24, "fourth": "Al", "fourth_percent": 9}, "nominal_atomic_percent": {"Al": 3.78, "Ga": 2.1, "In": 26.05, "O": 57.98, "Zn": 10.08}, "method": "One cell of this glass, which learned potentials quenched from the melt and DFT then relaxed. One cell's values scatter about the glass's. Springs kept the hot anions from pairing. So fast a quench leaves more disorder than a real glass has, and the composition may really crystallise or unmix. VASP then calculated the cells in r²SCAN+rVV10 at one k-point, without spin. A cell counts as relaxed if no force is over 0.15 eV/Å. A learned potential proposes how the ions follow a strain or a field, and directions in which it slides are pinned. That can leave one cell's modulus a fifth too high. The moduli are Voigt's averages, an upper bound. Neighbours are counted within 1.32 times the cation's usual distance to its three nearest anions, and their means are over the cations. The mean bond length averages each kind of bond's median. The formation energy is from the elements' crystals and molecules, whose runs had their own cutoff and k-meshes, with no correction. The electrons' responses are plain r²SCAN's. ε∞ is from our DFT code, by perturbation theory on a 3×3×3 mesh, with the cells as VASP had relaxed them. The ions' part of κ is VASP's, with Born charges from a finite field at one k-point. The spectrum is VASP's, of independent electrons on a 3×3×3 mesh, with the empty bands raised by HSE06's shift. Tauc's line is fitted where α is 30,000 to 200,000 per cm, and no gap is given where it ends well below the cells' lowest transitions. The index is at 633 nm, from our DFT code's ε∞, with that spectrum's dispersion.", "check_against_measurements": {"summary": "Against measurements on dense films and bulk glasses of oxides and oxynitrides, this method's mean error, and its root-mean-square error in a change, were: density 1% low and 5% (45 cases); Young's modulus 18% low and 21% (29 cases); index 1% high and 3% (34 cases); dielectric constant κ 3% low and 37% (76 cases); Tauc gap 13% low and 23% (31 cases, and 1 with no value). Over amorphous materials of all sorts, they were 1% high and 2% for 50 bond lengths, and 1% high and 13% for 53 coordination numbers. No formation energy or thermal conductivity was compared. Those cases had ε∞ from VASP's finite field at one k-point, so the index and κ with our DFT code's ε∞ haven't been compared with measurements.", "properties": {"density": {"bar": "met", "least_change_taken_as_resolved": "12%"}, "Young's modulus": {"bar": "missed, with an error in a change of 21% (23% among films), against a bar of 11% and 64% for predicting no change", "least_change_taken_as_resolved": "26%"}, "refractive index": {"bar": "missed, with an error in a change of 4.1% among films, against a bar of 3.5% and 19% for predicting no change", "least_change_taken_as_resolved": "7%"}, "dielectric constant κ": {"bar": "missed, with an error in a change of 37% (45% among films), against a bar of 15% and 90% for predicting no change", "least_change_taken_as_resolved": "57%"}, "mean bond length": {"bar": "missed, with an error in a change of 2.7% among films, against a bar of 2% and 22% for predicting no change", "least_change_taken_as_resolved": "4%"}, "mean coordination number": {"bar": "missed, with an error in a change of 13% (15% among films), against a bar of 10% and 69% for predicting no change", "least_change_taken_as_resolved": "17%"}}}, "atoms_in_the_cell": {"Al": 4, "Ga": 2, "In": 26, "O": 58, "Zn": 10}, "density_g_per_cm3": 6.26, "youngs_modulus_gpa": 106.069, "mean_coordination": 5.119, "mean_bond_length_angstrom": 2.09, "formation_energy_ev_per_atom": -1.883, "static_dielectric_constant": 14.636, "refractive_index": 2.129, "bulk_modulus_gpa": 100.147, "shear_modulus_gpa": 40.072, "electronic_dielectric_constant": 4.268, "hse06_gap_between_levels_at_gamma_ev": 2.174, "failures": [], "structure_from_the_learned_potential": {"cubic_cell_side_angstrom": 10.867, "positions_angstrom": {"Al": [[6.764, 9.981, 4.458], [6.865, 2.818, 10.744], [6.715, 2.455, 4.587], [6.52, 0.328, 7.266]], "Ga": [[5.368, 9.679, 1.647], [6.775, 4.813, 2.439]], "In": [[1.385, 3.986, 1.648], [7.373, 7.423, 6.255], [3.786, 0.638, 4.349], [3.786, 3.885, 3.662], [2.838, 8.946, 10.11], [2.43, 0.888, 7.979], [9.436, 3.285, 0.8], [9.639, 6.551, 1.316], [4.672, 8.932, 7.253], [1.394, 9.387, 6.246], [10.52, 6.459, 6.964], [0.504, 3.828, 8.85], [0.652, 1.107, 3.378], [1.424, 3.733, 5.804], [9.705, 9.028, 4.044], [8.633, 10.355, 1.111], [8.233, 5.457, 9.26], [3.572, 5.936, 7.148], [3.701, 3.534, 10.383], [10.599, 9.166, 9.437], [9.361, 4.693, 4.139], [9.242, 0.924, 5.752], [3.71, 6.541, 1.802], [5.251, 0.27, 9.832], [1.337, 9.083, 1.975], [7.594, 8.586, 9.644]], "O": [[3.509, 7.225, 9.031], [4.468, 4.477, 8.544], [4.414, 5.278, 0.346], [6.061, 8.101, 4.601], [9.678, 4.653, 7.897], [2.597, 1.664, 10.018], [8.982, 10.372, 9.785], [7.605, 3.57, 3.55], [8.576, 5.815, 5.737], [1.297, 2.494, 7.439], [9.244, 8.283, 0.246], [0.568, 7.493, 8.701], [6.85, 6.717, 10.123], [10.843, 10.747, 4.987], [7.508, 0.866, 4.547], [3.99, 10.294, 0.539], [0.803, 10.34, 7.999], [10.3, 4.62, 2.261], [3.671, 10.14, 8.67], [10.775, 7.641, 2.757], [3.128, 7.974, 6.171], [5.183, 5.358, 3.083], [3.216, 2.922, 1.667], [0.32, 5.336, 5.053], [2.685, 7.958, 3.324], [2.125, 7.547, 0.614], [5.686, 10.388, 5.941], [5.028, 2.277, 4.136], [8.066, 6.187, 2.702], [6.817, 3.189, 6.184], [5.283, 10.368, 3.333], [3.34, 4.631, 5.568], [8.207, 9.303, 5.512], [1.505, 5.307, 7.614], [8.609, 7.387, 8.057], [2.321, 5.319, 2.876], [5.331, 1.395, 8.026], [5.301, 7.879, 1.7], [6.634, 10.041, 0.321], [8.133, 1.637, 0.384], [2.861, 10.866, 6.052], [5.564, 7.016, 7.247], [6.359, 9.788, 8.425], [8.153, 0.961, 7.463], [1.707, 4.524, 10.462], [0.297, 2.142, 1.562], [7.803, 9.394, 2.896], [0.129, 7.973, 5.501], [5.295, 2.117, 10.828], [10.375, 10.384, 2.368], [7.367, 4.152, 0.862], [2.368, 0.033, 2.74], [2.061, 2.423, 4.239], [9.88, 2.895, 5.37], [1.114, 10.05, 10.867], [7.335, 3.46, 9.152], [9.8, 5.158, 10.606], [10.382, 2.303, 9.873]], "Zn": [[1.249, 6.681, 3.992], [6.822, 7.61, 2.855], [4.183, 8.037, 4.452], [1.78, 6.344, 9.694], [8.846, 1.354, 9.203], [5.097, 6.172, 9.65], [3.201, 1.083, 1.204], [5.78, 3.288, 7.796], [0.811, 1.124, 10.734], [8.508, 3.864, 6.627]]}}, "structure_relaxed_by_dft": {"cubic_cell_side_angstrom": 10.849, "positions_angstrom": {"Al": [[6.751, 9.966, 4.445], [6.85, 2.811, 10.734], [6.716, 2.442, 4.557], [6.494, 0.335, 7.252]], "Ga": [[5.346, 9.651, 1.639], [6.767, 4.808, 2.429]], "In": [[1.394, 3.979, 1.66], [7.372, 7.421, 6.256], [3.773, 0.64, 4.336], [3.785, 3.882, 3.67], [2.795, 8.932, 10.074], [2.44, 0.893, 7.959], [9.421, 3.28, 0.813], [9.641, 6.546, 1.303], [4.663, 8.909, 7.24], [1.39, 9.368, 6.237], [10.508, 6.452, 6.961], [0.503, 3.822, 8.849], [0.638, 1.106, 3.376], [1.404, 3.71, 5.789], [9.685, 9.001, 4.028], [8.609, 10.355, 1.111], [8.22, 5.44, 9.245], [3.564, 5.925, 7.135], [3.694, 3.528, 10.369], [10.556, 9.168, 9.398], [9.35, 4.702, 4.13], [9.235, 0.892, 5.743], [3.695, 6.529, 1.801], [5.222, 0.261, 9.821], [1.333, 9.07, 1.966], [7.578, 8.581, 9.633]], "O": [[3.514, 7.225, 9.011], [4.461, 4.472, 8.535], [4.424, 5.264, 0.356], [6.065, 8.099, 4.607], [9.663, 4.639, 7.884], [2.59, 1.658, 10.004], [8.953, 10.38, 9.766], [7.616, 3.552, 3.521], [8.557, 5.804, 5.733], [1.303, 2.496, 7.439], [9.223, 8.281, 0.248], [0.598, 7.519, 8.676], [6.845, 6.707, 10.096], [10.838, 10.706, 4.978], [7.507, 0.855, 4.522], [3.961, 10.262, 0.536], [0.797, 10.341, 7.976], [10.293, 4.617, 2.258], [3.657, 10.118, 8.647], [10.762, 7.624, 2.753], [3.12, 7.952, 6.15], [5.181, 5.361, 3.098], [3.226, 2.921, 1.669], [0.322, 5.328, 5.059], [2.679, 7.963, 3.315], [2.115, 7.524, 0.612], [5.67, 10.378, 5.922], [5.03, 2.269, 4.11], [8.077, 6.173, 2.707], [6.807, 3.171, 6.158], [5.263, 10.345, 3.328], [3.338, 4.586, 5.586], [8.208, 9.303, 5.512], [1.505, 5.311, 7.629], [8.623, 7.395, 8.05], [2.325, 5.314, 2.891], [5.298, 1.393, 8.014], [5.299, 7.847, 1.702], [6.614, 10.02, 0.313], [8.105, 1.634, 0.427], [2.858, 10.849, 6.041], [5.563, 6.994, 7.238], [6.347, 9.773, 8.404], [8.126, 0.962, 7.438], [1.706, 4.51, 10.459], [0.301, 2.136, 1.56], [7.785, 9.379, 2.892], [0.127, 7.951, 5.488], [5.282, 2.109, 10.808], [10.348, 10.369, 2.364], [7.359, 4.169, 0.838], [2.353, 0.027, 2.739], [2.064, 2.413, 4.228], [9.883, 2.87, 5.338], [1.09, 10.029, 10.844], [7.34, 3.425, 9.131], [9.796, 5.151, 10.579], [10.344, 2.305, 9.864]], "Zn": [[1.258, 6.683, 4.013], [6.82, 7.588, 2.859], [4.183, 8.047, 4.433], [1.779, 6.328, 9.673], [8.804, 1.382, 9.176], [5.088, 6.174, 9.642], [3.182, 1.079, 1.207], [5.764, 3.285, 7.771], [0.793, 1.115, 10.714], [8.503, 3.833, 6.616]]}}, "run_times": ["r²SCAN response to a field in our DFT code, 4 runs (100 atoms): 26 to 29 s each on one H100."]}